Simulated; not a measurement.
{"formula": "VNiRuGa", "space_group": "I-4m2", "property": "relaxed structure and formation energy", "method": {"name": "r²SCAN", "program": "dft", "known_error": "On alloys and other crystals with few anions or none in our tests, it missed measured formation enthalpies by 0.05 eV per atom and volumes by 1.5% on average. Its competing phases and elements may have used any of our builds. Put on one zero, their energies agreed within 0.13 meV per atom in nine of ten, but about one magnetic run in fifty ended in another state."}, "notes": ["A learned potential took the relaxation's first steps, and DFT finished it. No distortion of lower symmetry was looked for, except any that an order of spins or orbitals brings, so the crystal may be unstable against one.", "The hull is built from a list of measured and predicted phases of these elements, in the same method. Most of those were relaxed by a learned potential and then loosely by DFT, which in a few left the potential's cell as it was.", "In our tests the cohesive energies of 22 transition metals missed by 0.4 eV per atom on average, and a compound carries its elements' errors in proportion.", "The states at the Fermi level are averaged over about 0.1 eV.", "Our list of phases has no other structure of this formula, so none was compared."], "values": {"formation_energy_eV_per_atom": -0.377, "energy_above_hull_meV_per_atom": 59, "cohesive_energy_eV_per_atom": 4.99, "band_gap_eV": 0.0, "states_at_fermi_level_per_eV_per_atom": 0.36, "unenhanced_sommerfeld_coefficient_mJ_per_K2_per_mol_of_atoms": 0.84, "density_g_per_cm3": 9.19, "volume_Å3_per_atom": 12.67, "magnetic_order": "none", "dimensions_of_bonding": 3, "is_polar": false, "nearest_neighbours_Å": {"Ni–Ga": 2.58, "V–Ni": 2.58, "V–Ru": 2.58}, "neighbours": {"V": "4 Ni at 2.58 Å, 4 Ru at 2.58 Å and 4 Ga at 2.71 Å [cuboctahedron]", "Ni": "4 V at 2.58 Å, 4 Ga at 2.58 Å and 4 Ru at 2.71 Å [cuboctahedron]", "Ru": "4 V at 2.58 Å, 4 Ga at 2.58 Å and 4 Ni at 2.71 Å [cuboctahedron]", "Ga": "4 Ni at 2.58 Å, 4 Ru at 2.58 Å and 4 V at 2.71 Å [cuboctahedron]"}, "shortest_distances_of_other_pairs_Å": {"V–V": 3.83, "Ni–Ni": 3.83, "Ru–Ru": 3.83, "Ga–Ga": 3.83}, "lowest_mixture_of_other_formulas": [{"formula": "Ru2VGa", "space_group": "Fm-3m", "share_of_atoms": 0.381, "formation_energy_eV_per_atom": -0.554, "structure_is_from": "the Materials Project"}, {"formula": "Ni13Ga9", "space_group": "C2/m", "share_of_atoms": 0.364, "formation_energy_eV_per_atom": -0.376, "structure_is_from": "the Materials Project"}, {"formula": "V5Ru2", "space_group": "C2/m", "share_of_atoms": 0.209, "formation_energy_eV_per_atom": -0.361, "structure_is_by_analogy": true}, {"formula": "VNi6Ga", "space_group": "P4/mmm", "share_of_atoms": 0.046, "formation_energy_eV_per_atom": -0.279, "structure_is_from": "the Materials Project"}], "energy_above_that_mixture_meV_per_atom": 59}, "structure": {"cell": {"a": 3.832, "c": 6.902}, "sites": [["V", "2a", 0, 0, 0], ["Ni", "2c", 0, 0.5, 0.25], ["Ru", "2d", 0, 0.5, 0.75], ["Ga", "2b", 0, 0, 0.5]], "relaxed_in": "r²SCAN", "before_relaxation": {"source": "a calculated one from the Alexandria database", "space_group": "I-4m2", "cell": {"a": 3.865, "c": 6.988}, "sites": [["V", "2a", 0, 0, 0], ["Ni", "2c", 0, 0.5, 0.25], ["Ru", "2d", 0, 0.5, 0.75], ["Ga", "2b", 0, 0, 0.5]]}}, "notes_on_the_results": {"notes": ["The formation energy is relative to bcc V, ferromagnetic fcc Ni, hcp Ru and α-Ga.", "No lower state came from starting with parallel or opposed spins."]}, "run_times": {"relaxation_and_ground_state": ["The learned potential PET-OMat, first guess at the structure, which DFT may not use (4 atoms): 9 s on 4 vCPUs (AMD EPYC).", "r²SCAN single point, 9 runs: from 6 s (4 atoms, 800 k-points, light settings) to 26 s (8 atoms, 432 k-points, spin-polarised, light settings) on 4 vCPUs (AMD EPYC), summing to 1.9 min.", "r²SCAN single point (8 atoms, 500 k-points, spin-polarised, light settings): 15 s on 16 vCPUs (AMD EPYC).", "r²SCAN relaxation (4 atoms, 800 k-points, 6 steps): 13 s on 4 vCPUs (AMD EPYC).", "r²SCAN relaxation (4 atoms, 4,500 k-points, 4 steps): 14 s on 16 vCPUs (AMD EPYC).", "r²SCAN single point with band energies (4 atoms, 800 k-points, bands at 349 k-points): 19 s on 4 vCPUs (AMD EPYC).", "Together these used 18 vCPU-minutes."]}}